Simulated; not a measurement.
{"formula": "NiAl2Se4", "space_group": "R-3m", "property": "band gap", "method": {"name": "HSE06, without phonons or spin–orbit coupling", "program": "dft", "known_error": "In our tests on 44 magnetic insulators of 3d metals, HSE06 missed the measured gap, mostly an edge of absorption, by 0.7 eV on average, and was usually too wide."}, "notes": ["Whether the gap is direct is judged in the zone of the magnetic cell, which is 4 times as large as the crystal's primitive cell and folds its bands.", "HSE06 can open a false gap in a magnetic chalcogenide, pnictide or intermetallic compound of V, Cr, Fe, Co or Ni that is really a metal, or make a real gap far too wide: in one of our tests three times the measured one.", "The remaining notes are on the crystal's structure and ground state.", "r²SCAN+rVV10 can choose the wrong magnetic order, or give one to a crystal that really has none."], "caution": "The crystal's structure or ground state is in some doubt; see the notes after the results.", "structure": {"cell": {"a": 3.778, "c": 38.196}, "sites": [["Ni", "3a", 0, 0, 0], ["Al", "6c", 0, 0, 0.2395], ["Se", "6c", 0, 0, 0.1226], ["Se", "6c", 0, 0, 0.3001]], "relaxed_in": "r²SCAN+rVV10", "starting_structure": "a calculated one from the Alexandria database"}, "values": {"band_gap_eV": 2.09, "gap_type": "indirect", "least_direct_gap_eV": 2.16}, "ground_state": {"method": "r²SCAN+rVV10", "program": "dft", "energy_above_hull_meV_per_atom": 9, "band_gap_eV": 1.22, "magnetic_order": "antiferromagnetic"}, "notes_on_the_results": {"notes": ["The remaining notes are on the crystal's structure and ground state.", "A non-collinear magnetic order, of which none was calculated, is likely to be lower.", "In its magnetic order, a distortion strains the crystal by up to 0.3% and shifts atoms by up to 0.03 Å, which is averaged out in the structure that is given."]}, "run_times": {"this_property": ["HSE06 single point with band energies (28 atoms, 12 k-points, bands at 6 k-points, spin-polarised): 2.3 min on 32 vCPUs (AMD EPYC)."]}}